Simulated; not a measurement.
{"formula": "Sr5AgGa2", "space_group": "I4/mcm", "property": "surface energy and work function", "of": {"face": "(0 0 1)", "terminations": ["Ag, with 2 Sr at 1.79 Å beneath it as cut", "2 Sr, with SrGa2 at 2.36 Å beneath it as cut"]}, "method": {"name": "r²SCAN on a slab", "program": "dft", "known_error": "In our r²SCAN tests, work functions were 0.2 eV too low on average and up to 0.7 (37 faces of 16 crystals), and five elements' mean surface energies within 21% of measurement; compounds' are untested."}, "notes": ["The surface stress is rough: in our test on one face of a metal, it went from 0.8 to 1.9 N/m with the mesh and the thickness.", "The cut breaks 14.5 Sr–Ag (3.55 to 4.14 Å) and 5.8 Sr–Sr (4.00 Å) bonds per nm², for the two new faces together.", "The slab's two sides differ, so its energy and stress are their means, and any pair of numbers is in the order of the terminations.", "The slab is bare and stoichiometric. A learned potential (PET-OMat) chose its cut and starting positions, from which r²SCAN relaxed it, with its middle held. A reconstruction may have been missed, and no other thickness was tried."], "values": {"mean_surface_energy_J_per_m2": 0.43, "work_function_eV": [2.86, 2.67], "mean_tensile_surface_stress_averaged_over_directions_N_per_m": -0.8, "outer_atoms_move_out_from_slab_middle_A": [{"Ag": -0.88}, {"Sr": -0.11}]}, "structure": {"cell": {"a": 8.306, "c": 16.568}, "sites": [["Sr", "4c", 0, 0, 0], ["Sr", "16l", 0.1738, 0.6738, 0.1422], ["Ag", "4a", 0, 0, 0.25], ["Ga", "8h", 0.3925, 0.8925, 0]], "relaxed_in": "r²SCAN", "starting_structure": "a calculated one from the Alexandria database", "slab": {"atoms": 32, "thickness_A": 16.6, "surface_cell": {"a": 8.31, "b": 8.31, "gamma": 90.0}}}, "ground_state": {"method": "r²SCAN", "program": "dft", "energy_above_hull_meV_per_atom": 22, "magnetic_order": "none"}, "notes_on_the_results": {"notes": ["Another cut of this face gives 0.42 J/m²."]}, "run_times": {"this_property": ["The learned potential PET-OMat, first guess at the structure, which DFT may not use (16 atoms): 10 s on 4 vCPUs (AMD EPYC).", "The learned potential PET-OMat, screening and relaxations of candidate slabs, 3 runs (at most 112 atoms): from 79 s (1 face) to 5.5 min (14 faces) on 16 vCPUs (AMD EPYC), summing to 8.2 min.", "r²SCAN relaxation in a fixed cell, 6 runs (cell with vacuum): from 52 s (32 atoms, 25 k-points, 4 steps) to 6.5 min (64 atoms, 12 k-points, 7 steps) on 16 vCPUs (Intel Xeon), summing to 16 min.", "r²SCAN single point, 10 runs: from 35 s (32 atoms, 49 k-points, cell with vacuum) to 4.0 min (64 atoms, 24 k-points, cell with vacuum) on 16 vCPUs (Intel Xeon), summing to 21 min.", "Together these used 12 vCPU-hours.", "These runs were for 6 cuts of its faces together."]}}